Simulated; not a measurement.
{"formula": "C6H14N4", "space_group": "C2/c", "property": "band gap under pressure", "method": {"name": "r²SCAN+rVV10, from cells of slightly less and more volume with the shape and atoms relaxed, at 0 K", "program": "dft", "known_error": "In our tests of r²SCAN on nine mostly stiff crystals without moments, the gap's dE/d ln V was on average 1.0 eV from the measured one and its dE/dP 7 meV per GPa, though a soft crystal's error per GPa can be many times that."}, "notes": ["Its molecules, chains or layers are only weakly bound to one another, so the modulus, and any slope per GPa, is rough.", "The remaining notes are on the crystal's structure and ground state.", "In a crystal of molecules, the gap in r²SCAN+rVV10 was typically 35 to 45% narrower than by G₀W₀ in our tests."], "caution": "Some of these results are doubtful; see the notes after them.", "structure": {"cell": {"a": 10.666, "b": 10.225, "c": 8.696, "beta": 124.83}, "sites": [["C", "8f", 0.1052, 0.1167, 0.4773], ["C", "8f", 0.1585, 0.4621, 0.2281], ["C", "8f", 0.1787, 0.1966, 0.7812], ["H", "8f", -0.004, 0.1615, 0.4309], ["H", "8f", 0.0846, 0.0176, 0.421], ["H", "8f", 0.059, 0.3974, 0.1667], ["H", "8f", 0.0726, 0.2526, 0.7017], ["H", "8f", 0.1573, 0.1731, 0.4198], ["H", "8f", 0.1453, 0.4809, 0.6134], ["H", "8f", 0.1615, 0.4724, 0.829], ["N", "8f", 0.2013, 0.1121, 0.6796], ["N", "8f", 0.2243, 0.293, 0.039]], "relaxed_in": "r²SCAN+rVV10", "starting_structure": "a measured one from the Crystallography Open Database"}, "values": {"gap_slope_with_pressure_meV_per_GPa": 14.8, "gap_slope_with_log_volume_eV": -0.15, "least_direct_gap_slope_with_log_volume_eV": null, "hydrostatic_bulk_modulus_GPa": 10.2}, "ground_state": {"method": "r²SCAN+rVV10", "program": "dft", "energy_above_hull_meV_per_atom": 200, "band_gap_eV": 3.32, "magnetic_order": "none"}, "notes_on_the_results": {"notes": ["With 2% less and more volume (steps of 0.02 in ln V), and the shape and atoms relaxed, the pressure changes by +0.22 and −0.18 GPa, which is a bulk modulus of 10.2 GPa. Each 1% of volume changes a by 0.31%, b by 0.59% and c by −0.02%, and the angles too.", "The r²SCAN+rVV10 gap changes by +3 meV when squeezed and by −3 meV when stretched, so dE/d ln V is −0.15 eV and dE/dP is 14.8 meV per GPa.", "The least direct gap changes by +13 meV when squeezed and by −24 meV when stretched. Those make no single slope. The squeezed side alone gives a dE/d ln V of −0.67 eV and the stretched side −1.22, and neither counts as a result.", "A slope of under 1 eV in the volume is within the method's error, so even its sign is unsure.", "The remaining notes are on the crystal's structure and ground state.", "Its volume ends 7% smaller and its cell's b ends 6% shorter than in the measured structure from which it began. The calculation leaves out thermal and zero-point expansion."]}, "run_times": {"this_property": ["r²SCAN+rVV10 relaxation in a fixed cell, 9 runs (48 atoms, 100 k-points): from 13 s (5 steps) to 51 s (7 steps) on 16 vCPUs, summing to 4.0 min.", "r²SCAN+rVV10 single point with band energies, 3 runs (48 atoms): from 14 s (3×3×3 k-mesh, bands at 47 k-points) to 19 s (32 k-points, bands at 47 k-points) on 16 vCPUs (Intel Xeon), summing to 50 s.", "Together these used 77 vCPU-minutes."]}}